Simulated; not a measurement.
{"formula": "Li2GeO3", "space_group": "Cmc2_1", "property": "the electronic and static permittivities, Born charges and optical vibrations at Γ", "method": {"name": "the dielectric response, starting from the crystal as relaxed in HSE06", "program": "our DFT code", "run_in": "HSE06", "as_run": ["Our DFT code calculated the response to a field and the vibrations at Γ by perturbation theory in HSE06, for the relaxed crystal. The force constants come from a coarser k-mesh than usual, and are corrected by the change that r²SCAN shows between the two."], "by_quantity": ["birefringence: HSE06, of the electrons alone, at long wavelengths; in size", "refractive index: HSE06, of the electrons alone, at long wavelengths"], "in_general": "Perturbation theory gives the electronic permittivity and, except in most magnets, the Born charges. Where it can't take the ground state's functional, another stands in. Harmonic vibrations give the ions' part. Against measurements, r²SCAN's electronic permittivity was typically 5% off (HSE06's 2%), at worst 31% high or 66% low, and the top frequency 3%. Across 120 crystals, r²SCAN's static permittivity was typically 4% off below 20, and 21% above. Our DFT code gives the electrons' response and force constants. A repeat uses VASP. Our own scripts take slopes where runs give only forces or Berry phases, impose symmetry and sum rules, find the modes, and apply Gonze and Lee's formulas."}, "notes": ["Our DFT code calculated the response to a field and the vibrations at Γ by perturbation theory in HSE06, for the relaxed crystal. The force constants come from a coarser k-mesh than usual, and are corrected by the change that r²SCAN shows between the two."], "structure": {"cell": {"a": 9.601, "b": 5.463, "c": 4.862}, "sites": [["Li", "8b", 0.1766, 0.1563, 0], ["Ge", "4a", 0, 0.3215, 0.4885], ["O", "4a", 0, 0.3676, 0.8573], ["O", "8b", 0.1527, 0.1819, 0.396]], "relaxed_in": "HSE06", "starting_structure": "a measured one from the Crystallography Open Database"}, "values": {"electronic_permittivity": 2.76, "static_permittivity": 6.5, "refractive_index": 1.66, "birefringence": 0.031, "lowest_optical_vibration_at_Γ_in_cm⁻¹": 158, "highest_vibration_at_Γ_without_the_longitudinal_shift_in_cm⁻¹": 820, "highest_vibration_at_Γ_with_the_longitudinal_shift_in_cm⁻¹": 912}, "notes_on_the_results": {"notes": ["Electronic permittivity ε∞, with the ions held: 2.73 along a, 2.72 along b and 2.82 along c, with a mean of 2.76. Well below the gap and above the vibrations, the mean gives a refractive index of 1.660, and the birefringence is 0.031.", "Born charges in e, as means over directions: Li +1.04, Ge +3.07 (principal values +2.79, +3.03 and +3.37), O1 −1.84 (principal values −2.76, −1.58 and −1.20), O2 −1.65 (principal values −2.02, −1.49 and −1.45). For a shift and a field along c they are +1.03, +3.37, −2.41 and −1.51.", "Static permittivity, with the ions free and the cell held: 5.98 along a, 6.05 along b and 7.46 along c, with a mean of 6.50. Of the 3.74 that the ions add to the mean, 0.67 comes from the vibration at 333 cm⁻¹ (kinetic energy 65% Li, 22% O and 14% Ge), 0.44 from that at 350 cm⁻¹ (88% Li and 11% O) and 0.42 from that at 486 cm⁻¹ (72% Li and 27% O). The lowest vibration that adds 0.1 or more is at 246 cm⁻¹ (82% O and 17% Li), and adds 0.16. The polar vibrations' mean frequency, weighted by what each adds and taken over inverse squares, is 393 cm⁻¹.", "Optical vibrations at Γ, without the longitudinal shift, run from 158 to 820 cm⁻¹, and number 33. The lowest one's kinetic energy is 62% Ge and 32% O, and the highest one's 91% O. With the field that a long polar wave brings, the highest frequency in any direction is 912 cm⁻¹, and that vibration's kinetic energy is 75% O and 20% Ge."]}, "run_times": {"this_calculation": ["Our DFT code, HSE06 DFPT Γ-point phonons with their ground state (12 atoms, 36 k-points): 6.0 min on 16 vCPUs (AMD EPYC).", "Our DFT code, r²SCAN DFPT Γ-point phonons with their ground state, 2 runs (12 atoms): 35 s (36 k-points) and 2.3 min (96 k-points) on 16 vCPUs (Intel Xeon).", "Our DFT code, HSE06 single point (12 atoms, 3×3×3 k-mesh): 16 s on 16 vCPUs (Intel Xeon).", "Our DFT code, HSE06 DFPT permittivity and Born charges with their ground state (12 atoms, 3×3×3 k-mesh, 4×4×4 k-mesh for the field's response in a reduced basis, 3×3×3 k-mesh for the exact exchange in that response): 9.3 min on 16 vCPUs (AMD EPYC).", "Together these used 4.9 vCPU-hours."]}}